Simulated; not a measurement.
{"subject": "Segregation of Mg in place of Al to the Σ5 (310)[001] symmetric tilt boundary of RhAl (CsCl type)", "series": ["Guests in place of Al at the Σ5 (310)[001] symmetric tilt boundary of RhAl (CsCl type), in which the guest changes", "Mg in place of Al at the grain boundaries of RhAl (CsCl type), in which the boundary changes"], "method": "Plane-wave PAW r²SCAN, at a cutoff of 450 eV, with no spin–orbit coupling, zero-point energy or entropy. The periodic cell has 156 sites and one guest for every 0.84 nm² of the boundary, 8.9 Å from its images. Its size is fixed, and its second boundary, whose atoms are held, is 12.7 Å away. The learned potential PET-MAD proposed forms at the boundary from 33 starts. r²SCAN relaxed 4 of those forms, mostly the likeliest to be lowest. The perfect crystal, in a cell of 128 sites, was searched likewise. Throughout, the perfect crystal included, the guest replaces one Al atom. It may prefer another sort of site, which isn't compared here. A guest beside a vacancy wasn't tried, and a large one may lie lower there. Relaxations ran to 0.015 eV/Å, looser than the program's default, on 5 k-points with a Gaussian smearing of 0.25 eV. Each energy is a single point on 27 k-points, at a smearing of 0.15 eV, with a search for lower electronic states, extrapolated to no smearing. In those the program solves a few k-points and interpolates to the rest, which isn't its default, and the search's trials take a coarser mesh. The other cells' meshes are about as dense. The other methods are such single points on r²SCAN's lowest structures, scaled to their own volume of RhAl: PBEsol (360 eV, lengths × 0.9977) and RPBE (360 eV, lengths × 1.0142). Neighbours are an element's atoms up to 1.25 times as far as its nearest. A Bader charge is left out where the program warned that the basins are ill-defined. A segregation energy is a form's energy less that of the guest's lowest form in the perfect crystal, so a negative one means that the boundary binds it. Whether the guest would dissolve or precipitate isn't tested.", "known_errors": "In our tests on 6 cases in conducting compounds, twice the area moved the lowest segregation energy by 0.03 eV on average (3% of the mean size, and at most 0.05 eV), and the change in the work of separation by 0.02 eV on average (2% of the mean size, and at most 0.03 eV). Harder searches on other potentials found a form over 0.05 eV lower, in the bulk or at the boundary, in 1 of 20 random cases, and on the faces in 1 of 20. The wider cells were of NiAl, RuAl and TiN, the searches were in those, ZrN and TaN, and neither had a silicide or an antisite.", "lab_check": "Too few measurements could be compared to pass or fail our segregation energies in conducting compounds. Against the only one, a loosely measured free energy in NiAl, r²SCAN bound the guest too strongly, by 438% of the measured size.", "clean_boundary": {"method": "r²SCAN", "crystal": "CsCl type", "sigma": 5, "disorientation_deg": 36.87, "energy_J_m2": 1.503, "excess_volume_A": 0.47, "work_of_separation_J_m2": 3.5, "roomiest_hole_radius_A": 2.24, "roomiest_hole_radius_in_the_bulk_A": 1.67, "repeat_in_coincidence_cells": 1, "found_by": "A search of 1,000 trials on interatomic potentials, ranked by the learned PET-MAD, varied the grains' slide, the boundary's number of atoms and its repeat, at the crystal's composition. r²SCAN relaxed the lowest candidates, and this is the lowest of those that ended soundly, or the simplest that ties with it."}, "in_the_perfect_crystal": [{"form": "in place of Al", "r²SCAN": {"site_without_the_guest": {"neighbours": "8 Rh at a mean 2.58 Å and 6 Al at a mean 2.98 Å", "Voronoi_volume_A3": 13.2}, "guest_to_neighbours_A": {"Rh": [2.62, 2.62, 2.62, 2.62, 2.62, 2.62, 2.62, 2.63], "Al": [2.97, 2.97, 2.97, 2.97, 2.97, 2.97]}, "guest_Voronoi_volume_A3": 13.7, "largest_move_of_the_host_A": 0.05, "guest_Bader_charge_e": 1.61}}], "at_the_boundary": [{"form": "in place of Al, on the plane (the roomiest site)", "such_places_per_nm2": 3.56, "r²SCAN": {"site_without_the_guest": {"neighbours": "8 Rh at a mean 2.71 Å and 6 Al at a mean 3.10 Å", "Voronoi_volume_A3": 15.7}, "guest_to_neighbours_A": {"Rh": [2.76, 2.76, 2.76, 2.76, 2.76, 2.76, 2.77, 2.77], "Al": [2.99, 2.99, 3.07, 3.07, 3.2, 3.2]}, "guest_Voronoi_volume_A3": 16.3, "largest_move_of_the_host_A": 0.06, "segregation_energy_eV": -0.07}}, {"form": "in place of Al, 1.3 Å from the plane", "such_places_per_nm2": 7.13, "r²SCAN": {"site_without_the_guest": {"neighbours": "6 Rh at a mean 2.55 Å and 6 Al at a mean 2.90 Å", "Voronoi_volume_A3": 14.2}, "guest_to_neighbours_A": {"Al": [2.59, 2.88, 2.95, 2.97, 2.97, 3.05], "Rh": [2.59, 2.59, 2.6, 2.6, 2.71, 2.72]}, "guest_Voronoi_volume_A3": 15.1, "largest_move_of_the_host_A": 0.1, "segregation_energy_eV": 0.14}}, {"form": "in place of Al, 1.9 Å from the plane", "such_places_per_nm2": 7.13, "r²SCAN": {"site_without_the_guest": {"neighbours": "8 Rh at a mean 2.64 Å and 5 Al at a mean 3.01 Å", "Voronoi_volume_A3": 14.4}, "guest_to_neighbours_A": {"Rh": [2.58, 2.58, 2.7, 2.7, 2.74, 2.74, 2.78, 2.78], "Al": [2.89, 2.97, 2.97, 3.02, 3.19]}, "guest_Voronoi_volume_A3": 15.2, "largest_move_of_the_host_A": 0.1, "segregation_energy_eV": 0.18}}, {"form": "in place of Al, 3.1 Å from the plane (the tightest site)", "such_places_per_nm2": 7.13, "r²SCAN": {"site_without_the_guest": {"neighbours": "8 Rh at a mean 2.57 Å and 6 Al at a mean 3.02 Å", "Voronoi_volume_A3": 13.2}, "guest_to_neighbours_A": {"Rh": [2.54, 2.54, 2.63, 2.63, 2.65, 2.65, 2.65, 2.65], "Al": [2.93, 2.96, 2.96, 2.97, 2.99, 3.18]}, "guest_Voronoi_volume_A3": 13.7, "largest_move_of_the_host_A": 0.07, "guest_Bader_charge_e": 1.61, "segregation_energy_eV": 0.48}}], "lowest_form": {"segregation_energy_eV": {"r²SCAN": -0.07, "PBEsol": -0.08, "RPBE": -0.1}, "agreement": "The methods agree on the sign. In r²SCAN, PBEsol and RPBE the boundary binds the guest. They span 0.03 eV, or 30% of the largest."}, "cohesion": {"method": "The cell is parted at a weak cut, though not the weakest, by 13 Å of vacuum, with a dipole correction, and relaxed. The change in the work of separation is the guest's energy on the faces less that in its lowest form at the boundary (Rice and Wang's measure), so a positive one strengthens it and a negative one embrittles it. This is ideal brittle parting, with no plasticity, and it matters only as far as the guest gathers there. r²SCAN relaxed 3 of the potential's forms on the faces.", "lab_check": "Too few measurements could be compared to pass or fail our changes to cohesion in conducting compounds. r²SCAN had the right sign for 0 of 2 guests that mechanical tests find to strengthen NiAl's boundaries, or for 2 of 2 with the guest left where the cut finds it. No other compound was checked.", "with_the_guest_in_its_lowest_form_on_or_just_under_either_face": {"form": "in place of Al, 0.3 Å beyond the outermost plane of a face that ends in Al", "r²SCAN": {"site_without_the_guest": {"neighbours": "4 Rh at a mean 2.49 Å and 3 Al at a mean 2.90 Å"}, "guest_to_neighbours_A": {"Rh": [2.68, 2.68, 2.68, 2.69], "Al": [2.97, 3.0, 3.0]}, "largest_move_of_the_host_A": 0.06, "guest_Bader_charge_e": 1.43, "change_in_work_function_eV": -0.26, "segregation_energy_eV": -0.26}, "change_in_work_of_separation_eV_per_guest": {"r²SCAN": -0.18, "PBEsol": -0.24, "RPBE": -0.18}, "at_this_coverage": {"r²SCAN": {"J_m2": -0.03, "percent_of_the_clean_work": -1.0}}, "agreement": "The methods agree on the sign. In r²SCAN, PBEsol and RPBE it lowers the work of this parting, which may not be the easiest. They span 0.06 eV, or 25% of the largest."}, "with_the_guest_left_where_that_cut_finds_it": {"form": "in place of Al, 1.4 Å beneath the outermost plane of a face that ends in Rh, though open to the vacuum", "r²SCAN": {"site_without_the_guest": {"neighbours": "6 Rh at a mean 2.54 Å and 5 Al at a mean 3.00 Å"}, "guest_to_neighbours_A": {"Rh": [2.59, 2.59, 2.69, 2.69, 2.77, 2.77], "Al": [2.98, 2.98, 2.98, 3.11, 3.17]}, "largest_move_of_the_host_A": 0.17, "guest_Bader_charge_e": 1.58, "change_in_work_function_eV": -0.02, "segregation_energy_eV": -0.02}, "change_in_work_of_separation_eV_per_guest": {"r²SCAN": 0.05, "PBEsol": 0.04, "RPBE": 0.06}, "at_this_coverage": {"r²SCAN": {"J_m2": 0.01, "percent_of_the_clean_work": 0.3}}, "agreement": "In RPBE it raises the work of this parting, which isn't the easiest. In r²SCAN and PBEsol the value is within 0.05 eV of zero. They span 0.02 eV, or 33% of the largest."}}, "structure": {"about": "The lowest form at the boundary, relaxed in r²SCAN, in Å, from the guest outwards. The boundary is normal to z.", "cell": [[8.936, 0.0, 0.0], [0.0, 9.419, 0.0], [0.0, 0.0, 25.427]], "atoms": "Mg 0.00 0.00 0.00; Rh -1.52 0.89 2.13; Rh 1.52 0.89 -2.13; Rh 1.52 0.89 2.13; Rh -1.52 0.89 -2.13; Rh -1.51 -1.93 1.28; Rh 1.51 -1.92 -1.29; Rh 1.52 -1.93 1.28; Rh -1.52 -1.92 -1.29; Al -2.99 -0.07 0.00; Al 2.99 -0.07 0.00; Al 0.00 2.77 -1.31; Al 0.00 2.77 1.31; Al 0.00 -1.03 3.03; Al 0.00 -1.02 -3.03; Al 2.98 2.77 -1.30; Al -2.98 2.77 1.30; Al 2.98 2.77 1.30; Al -2.98 2.77 -1.30; Al 0.00 -3.81 -1.94; Al 0.00 -3.81 1.94; Al 0.00 1.78 3.98; Al 0.00 1.78 -3.98; Al -2.98 -1.03 3.06; Al 2.98 -1.03 -3.06; Al 2.98 -1.03 3.06; Al -2.98 -1.03 -3.06; Rh 1.49 4.50 0.00; Rh -1.49 4.50 0.00; Rh -4.47 0.88 2.09; Rh 4.47 0.88 -2.09; Rh -4.47 -1.91 1.29; Rh 4.47 -1.90 -1.29; Rh -1.49 3.74 3.06; Rh 1.49 3.74 3.06; Rh 1.49 3.74 -3.06; Rh -1.49 3.74 -3.06; Rh -1.49 -0.10 4.96; Rh 1.49 -0.10 4.96; Rh 1.49 -0.10 -4.97; Rh -1.49 -0.10 -4.96; Rh -1.49 -2.93 4.03; Rh 1.49 -2.93 -4.03; Rh 1.49 -2.93 4.03; Rh -1.49 -2.93 -4.03; Al 2.98 -3.82 -1.95; Al -2.98 -3.82 1.95; Al 2.98 -3.82 1.95; Al -2.98 -3.82 -1.95; Al -2.98 1.79 3.98; Al 2.98 1.79 -3.98; Al 2.98 1.79 3.98; Al -2.98 1.79 -3.98; Al 0.00 -1.99 5.88; Al 0.00 -1.99 -5.88; Rh 4.47 4.49 0.00; Rh -4.47 3.74 3.06; Rh 4.47 3.74 -3.06; Rh -1.49 2.73 5.86; Rh 1.49 2.73 5.86; Rh 1.49 2.73 -5.86; Rh -1.49 2.73 -5.86; Rh -4.47 -0.09 4.96; Rh 4.47 -0.09 -4.96; Rh -4.47 -2.93 4.03; Rh 4.47 -2.93 -4.03; Al 0.00 4.64 4.95; Al 0.00 4.64 -4.95; Al -2.98 -1.99 5.88; Al 2.98 -1.99 5.88; Al 2.98 -1.99 -5.88; Al -2.98 -1.99 -5.88; Al 0.00 0.84 6.84; Al 0.00 0.84 -6.84; Al -2.98 4.64 4.95; Al 2.98 4.64 -4.95; Al 2.98 4.64 4.95; Al -2.98 4.64 -4.95; Al -2.98 0.84 6.84; Al 2.98 0.84 6.84; Al 2.98 0.84 -6.84; Al -2.98 0.84 -6.84; Rh -4.47 2.73 5.86; Rh 4.47 2.73 -5.87; Rh -1.49 -1.06 7.76; Rh 1.49 -1.06 7.76; Rh 1.49 -1.06 -7.76; Rh -1.49 -1.06 -7.76; Rh -1.49 -3.88 6.86; Rh 1.49 -3.88 6.86; Rh 1.49 -3.88 -6.86; Rh -1.49 -3.88 -6.86; Al 0.00 3.63 7.77; Al 0.00 3.63 -7.77; Rh 1.49 1.78 8.69; Rh -1.49 1.78 8.69; Rh 1.49 1.78 -8.69; Rh -1.49 1.78 -8.69; Rh -4.47 -1.06 7.76; Rh 4.47 -1.06 -7.76; Rh -4.47 -3.88 6.86; Rh 4.47 -3.88 -6.86; Al -2.98 3.63 7.77; Al 2.98 3.63 7.77; Al 2.98 3.63 -7.77; Al -2.98 3.63 -7.77; Al 0.00 -2.93 8.75; Al 0.00 -2.93 -8.75; Al 0.00 -0.12 9.66; Al 0.00 -0.13 -9.66; Al -2.98 -2.93 8.75; Al 2.98 -2.93 8.75; Al 2.98 -2.93 -8.75; Al -2.98 -2.93 -8.75; Rh 4.47 1.78 8.69; Rh 4.47 1.78 -8.69; Al 2.98 -0.12 9.66; Al -2.98 -0.12 9.66; Al 2.98 -0.13 -9.66; Al -2.98 -0.13 -9.66; Rh -1.49 4.53 9.66; Rh 1.49 4.53 9.66; Rh 1.49 4.53 -9.66; Rh -1.49 4.53 -9.66; Rh 1.49 -2.03 10.64; Rh -1.49 -2.03 10.64; Rh -1.49 -2.03 -10.64; Rh 1.49 -2.03 -10.64; Al 0.00 2.67 10.78; Al 0.00 2.67 -10.78; Al 2.98 2.67 10.78; Al -2.98 2.67 10.78; Al 2.98 2.67 -10.78; Al -2.98 2.67 -10.78; Rh -1.49 0.75 11.42; Rh 1.49 0.75 11.42; Rh -1.49 0.75 -11.42; Rh 1.49 0.75 -11.42; Rh 4.47 4.53 9.66; Rh 4.47 4.53 -9.66; Rh 4.47 -2.03 10.64; Rh 4.47 -2.03 -10.64; Al 0.00 -3.92 11.41; Al 0.00 -3.92 -11.41; Rh 4.47 0.75 11.42; Rh 4.47 0.75 -11.42; Al 2.98 -3.92 11.41; Al -2.98 -3.92 11.41; Al 2.98 -3.92 -11.41; Al -2.98 -3.92 -11.41; Al 0.00 -1.07 12.71; Al 2.98 -1.07 12.71; Al -2.98 -1.07 12.71; Rh -1.49 3.79 12.71; Rh 1.49 3.79 12.71; Rh 4.47 3.79 12.71"}, "run_times": ["relaxations with the learned potential PET-MAD, which propose the guest's sites, 3 runs (128 to 156 atoms): 48 to 79 s each on 16 vCPUs (AMD EPYC, Intel Xeon).", "r²SCAN relaxation, 8 runs (128 to 156 atoms): 104 to 398 s each on 8 vCPUs (AMD EPYC, AMD EPYC 9755, Intel Xeon).", "r²SCAN single point, with a search for lower electronic states, in the DFT code, 3 runs (128 to 156 atoms): 32 to 69 s each on one H100.", "r²SCAN single point, with a search for lower electronic states, in the DFT code, 6 runs (128 to 156 atoms): 302 to 1,532 s each on 16 vCPUs (AMD EPYC, Intel Xeon).", "PBEsol stresses of the perfect crystal, for its lattice, in the DFT code (2 atoms): 10 s on 16 vCPUs (AMD EPYC).", "PBEsol single point, with a search for lower electronic states, in the DFT code, 2 runs (128 to 156 atoms): 100 to 735 s each on 16 vCPUs (AMD EPYC, Intel Xeon).", "PBEsol single point, with a search for lower electronic states, in the DFT code, 3 runs (128 to 156 atoms): 21 to 39 s each on one H100.", "RPBE stresses of the perfect crystal, for its lattice, in the DFT code (2 atoms): 8 s on 16 vCPUs (AMD EPYC).", "RPBE single point, with a search for lower electronic states, in the DFT code, 2 runs (128 to 156 atoms): 118 to 934 s each on 16 vCPUs (Intel Xeon).", "RPBE single point, with a search for lower electronic states, in the DFT code, 3 runs (128 to 156 atoms): 17 to 36 s each on one H200.", "PBEsol single point, with a search for lower electronic states, in the DFT code, 2 runs (156 atoms): 23 to 37 s each on one H200.", "r²SCAN relaxation (156 atoms): 18 s on one H200.", "r²SCAN relaxation, 4 runs (156 atoms): 213 to 416 s each on 16 vCPUs (AMD EPYC, Intel Xeon).", "r²SCAN single point, with a search for lower electronic states, in the DFT code (156 atoms): 58 s on one H200.", "r²SCAN single point, with a search for lower electronic states, in the DFT code, in which at least one calculation stopped for want of memory, 2 runs: 251 to 340 s each on 16 vCPUs (Intel Xeon).", "RPBE single point, with a search for lower electronic states, in the DFT code, 2 runs (156 atoms): 39 to 44 s each on one H100."]}